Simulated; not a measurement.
{"formula": "Ca2MgMnSe4", "space_group": "P2/m", "property": "effective masses", "method": {"name": "r²SCAN without spin–orbit coupling or phonons, as the bare bands' conductivity masses, averaged over each edge's carriers at 300 K", "program": "The DFT code and BoltzTraP2 26.3.1", "known_error": "We have no test on magnets, whose masses depend strongly on the functional."}, "notes": ["A carrier's mass is the harmonic mean over directions.", "The distance to the next band is the least at one k-point, among the states within 0.1 eV of the edge.", "The moments are held in their order, which a real crystal may have lost at 300 K. Another order, even of nearly the same energy, can halve or double a heavy mass.", "The remaining notes are on the crystal's structure and ground state.", "r²SCAN can choose the wrong magnetic order, or give one to a crystal that really has none."], "caution": "The crystal's structure or ground state is in some doubt; see the notes after the results.", "values": {"electron_mass_mₑ": 0.8, "electron_masses_by_direction_mₑ": {"along b": 0.42, "at 14° from [101]": 1.0, "at 14° from [10−1]": 2.6}, "electron_density_of_states_mass_mₑ": 1.1, "effective_density_of_conduction_states_at_300_K_per_cm3": 2.8e+19, "distance_to_the_next_conduction_band_of_its_spin_eV": 0.07, "hole_mass_mₑ": 1.3, "hole_masses_by_direction_mₑ": {"along b": 0.56, "at 10° from [101]": 2.9, "at 10° from [10−1]": 7.4}, "hole_density_of_states_mass_mₑ": 1.9, "effective_density_of_valence_states_at_300_K_per_cm3": 6.5e+19, "distance_to_the_next_valence_band_of_its_spin_eV": 0.0}, "structure": {"cell": {"a": 6.968, "b": 4.032, "c": 6.986, "beta": 109.55}, "sites": [["Ca", "1a", 0, 0, 0], ["Ca", "1f", 0, 0.5, 0.5], ["Mg", "1e", 0.5, 0.5, 0], ["Mn", "1g", 0.5, 0, 0.5], ["Se", "2m", 0.2706, 0, 0.7565], ["Se", "2n", 0.2716, 0.5, 0.2579]], "relaxed_in": "r²SCAN", "starting_structure": "a calculated one from the Alexandria database"}, "ground_state": {"method": "r²SCAN", "program": "dft", "energy_above_hull_meV_per_atom": 43, "magnetic_order": "antiferromagnetic"}, "notes_on_the_results": {"notes": ["The magnetic cell is twice as large as the crystal's primitive cell. That folds the bands, so the next band can be the same one, brought from another wavevector.", "The remaining notes are on the crystal's structure and ground state.", "Without a U, the gap in r²SCAN of a compound with moments on an open d shell can be several times too narrow."]}, "run_times": {"this_property": ["r²SCAN single point with band energies, 6 runs (16 atoms, 120 k-points, spin-polarised): from 17 s (bands at 7 k-points) to 1.8 min (bands at 320 k-points) on 16 vCPUs (AMD EPYC), summing to 7.1 min.", "BoltzTraP2, band interpolation and Boltzmann transport (16 atoms, 14 bands, 549 irreducible k-points): 25 s on 4 vCPUs (AMD EPYC).", "Together these used 1.9 vCPU-hours."]}}